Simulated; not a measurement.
{"formula": "ZrCu2P2", "space_group": "P-3m1", "property": "band gap", "method": {"name": "HSE06, without phonons or spin–orbit coupling", "program": "dft", "known_error": "In our tests HSE06 closed several narrow gaps, of up to 0.3 eV, and an optical one of 0.75 eV. A zero can also be false where the real crystal has a lower symmetry."}, "values": {"band_gap_eV": 0.0}, "structure": {"cell": {"a": 3.799, "c": 6.161}, "sites": [["Zr", "1a", 0, 0, 0], ["Cu", "2d", "1/3", "2/3", 0.3614], ["P", "2d", "1/3", "2/3", 0.748]], "relaxed_in": "r²SCAN", "starting_structure": "a calculated one from the Materials Project"}, "ground_state": {"method": "r²SCAN", "program": "dft", "energy_above_hull_meV_per_atom": 0, "band_gap_eV": 0.0, "magnetic_order": "none"}, "run_times": {"this_property": ["HSE06 single point with band energies (5 atoms, 240 k-points, bands at 4 k-points): 38 s on 16 vCPUs (AMD EPYC)."]}}